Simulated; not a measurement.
{"title": "On HfF₄(100), one Hf atom takes 1 NMe₂ in exchange for the surface's halide", "sort": "ligand exchange", "process": "A model of a step in thermal atomic layer etching. Materials and reagents are varied systematically, so this pair needn't be a known or workable etch.", "surface": "HfF₄(100). The reacting atom is one of the top Hf atoms, chosen for its low coordination. It starts with 6 F as neighbours, of which 1 F is terminal.", "notation": "Each energy is that of its equation's right side less the left, so it's negative where energy is released. What isn't in square brackets is a gas. NMe₂ is dimethylamide.", "series": [{"series": "On fluorides and fluorinated surfaces, a metal atom takes 1 NMe₂ in exchange for the surface's halide", "what_changes": "the surface", "here": "HfF₄(100)"}, {"series": "On surfaces of HfF₄, a metal atom takes 1 NMe₂ in exchange for the surface's halide", "what_changes": "the face or the site", "here": "HfF₄(100)"}, {"series": "On HfF₄(100), one Hf atom takes 1 of an anionic ligand in exchange for the surface's halide", "what_changes": "the ligand", "here": "NMe₂"}, {"series": "On HfF₄(100), one Hf atom takes one NMe₂ after another", "what_changes": "their number", "here": 1}], "method": {"slab": "The slab was cut from the crystal, at r²SCAN+rVV10's lattice, as a stoichiometric and nonpolar one whose ending the learned potential PET-MAD chose. Both its sides were relaxed in r²SCAN+rVV10 before its lowest atoms were held. For this record DFT relaxed all but the 54 held atoms of the slab's 160 (Hf₃₂F₁₂₈), in a periodic cell of 12.51 by 12.51 Å at 104° (1.52 nm²) that is 32.5 Å high.", "dft": "Plane-wave PAW DFT in our DFT code, with a cutoff of 570 eV (around which the plane waves fade out), the Γ point alone, Gaussian smearing of 0.02 eV and a dipole correction. Each gas is one molecule in a box, at the same cutoff. Structures were converged on r²SCAN+rVV10's own forces, to 0.03 eV/Å unless a doubt says otherwise, by our optimiser, in which a learned potential only chooses the next point. Each energy is then a single point with a search for lower electronic states, magnetic ones included. The values in HSE06-D3(BJ), rev-vdW-DF2, RPBE and ωB97M-V are such single points on r²SCAN+rVV10's structures, and not those methods' own minima or saddles. RPBE has no dispersion term, so can put a state that dispersion binds, as it does a large adsorbed molecule, far too high.", "search": "Each changed surface was searched with the potential PET-MAD-S 1.6, learned from r²SCAN without spin, with D3(BJ) added, in 144 to 480 relaxations from random starts, short hot dynamics, ligands placed anew and hops of anions. Only forms in which every ligand is whole and bonded to the reacting atom, and no other metal atom has moved by over 1.6 Å, were counted. Those counts include a deeper search, from new starts and with more moves of anions, for the surface without its Hf atom and 4 F. The vacancy was also searched without the limit on moves, which gained 0.1 eV at most. Molecules' shapes and spins were searched with the learned potential OrbMol-v2. DFT relaxed the lowest one or few of each, and its own lowest is given. A lower form may exist.", "crystal": "The bulk crystal is HfF₄ in the space group C2/c, relaxed in r²SCAN+rVV10, with a 3×3×4 mesh of k-points."}, "known_errors": ["This sort missed our check against the temperatures at which chlorosilanes and TiCl₄ begin to etch fluoride powders, which tests only an order. Over 17 cases, the energy of an atom's whole removal from one flat face in r²SCAN+rVV10 put 28 of 38 like pairs (74%) in the measured order, where the mark was 75% and chance gives 50%. Those cases rest on seven slabs, and no other ligand or sort of surface was tested.", "A search with twice the effort and another seed led DFT to a form of one of the changed surfaces over 0.1 eV lower in 11 of 46 repeated cases (by up to 1.33 eV). Those repeats were made without any deeper search. On halides, slabs with 1.5 to 2.1 times the atoms changed 12 cases' energies by 0.076 eV on average (2.1% of their mean size), and by at most 0.22. VASP, on the same structures and where it found the same total moments, changed 26 cases' energies by 0.035 eV on average (1.3% of their mean size), and by at most 0.18. A finer k-mesh changed 24 cases' energies by 0.007 eV on average (0.2% of their mean size), and by at most 0.08.", "With two or more ligands on the atom, one search alone can miss a far lower form. ", "Molecules and crystals passed our check of the changes between like cases, against measured or tabulated enthalpies, which include the vibrations that these energies lack. r²SCAN+rVV10's mean errors, with their shares of the enthalpies' mean size, were 0.17 eV (5%) for 19 sublimations of halides, 0.10 eV (9%) for 13 gaseous dimers and adducts, 0.31 eV (33%) for 9 gas reactions that each exchange two to four F for Cl (half of it from InF₃ alone) and 0.33 eV (35%) for 4 reactions that form gaseous acetylacetonates. In the first two groups its values mostly lie above the enthalpies. On r²SCAN+rVV10's structures the four shares were 4, 8, 50 and 52% in HSE06-D3(BJ); 11, 10, 39 and 46% in rev-vdW-DF2; 43, 42, 41 and 53% in RPBE; 4, 5, 35 and 24% in ωB97M-V.", "Energies are electronic ones, extrapolated to no smearing, with no zero-point, thermal or entropy terms and no spin–orbit coupling. They hold for this slab and coverage, and the slab's size wasn't varied for this case.", "These are differences between minima. No barrier was calculated, nor any decomposition of the ligands, and each gas is the one written molecule, though some would condense or form larger ones."], "values": [{"quantity": "energy to take up the last ligand from its acid", "definition": "[the starting surface] + HNMe₂ → [the surface with 1 NMe₂ on its Hf atom and 1 F fewer] + HF", "eV": {"r²SCAN+rVV10": 0.68, "HSE06-D3(BJ)": 0.63, "rev-vdW-DF2": 0.7, "RPBE": 1.18, "ωB97M-V": 0.69}, "agreement": "The 4 methods with dispersion agree on the sign, and span 0.07 eV, or 10% of r²SCAN+rVV10's value. RPBE, without dispersion, has the same sign as r²SCAN+rVV10."}, {"quantity": "energy for the atom to leave with its ligands", "definition": "[the surface with 1 NMe₂ on its Hf atom and 1 F fewer] → [the surface without its Hf atom and 4 F] + HfF₃(NMe₂)", "eV": {"r²SCAN+rVV10": 4.06, "HSE06-D3(BJ)": 3.64, "rev-vdW-DF2": 3.05, "RPBE": 0.8, "ωB97M-V": 4.09}, "agreement": "The 4 methods with dispersion agree on the sign, and span 1.04 eV, or 26% of r²SCAN+rVV10's value. RPBE, without dispersion, has the same sign as r²SCAN+rVV10."}, {"quantity": "energy for the atom to leave as its plain halide", "definition": "[the starting surface] → [the surface without its Hf atom and 4 F] + HfF₄", "eV": {"r²SCAN+rVV10": 3.65, "HSE06-D3(BJ)": 3.23, "rev-vdW-DF2": 2.69, "RPBE": 0.81, "ωB97M-V": 3.69}, "agreement": "The 4 methods with dispersion agree on the sign, and span 1.00 eV, or 27% of r²SCAN+rVV10's value. RPBE, without dispersion, has the same sign as r²SCAN+rVV10."}, {"quantity": "energy of the whole removal from this site", "definition": "[the starting surface] + HNMe₂ → [the surface without its Hf atom and 4 F] + HfF₃(NMe₂) + HF", "eV": {"r²SCAN+rVV10": 4.75, "HSE06-D3(BJ)": 4.27, "rev-vdW-DF2": 3.75, "RPBE": 1.98, "ωB97M-V": 4.78}, "agreement": "The 4 methods with dispersion agree on the sign, and span 1.03 eV, or 22% of r²SCAN+rVV10's value. RPBE, without dispersion, has the same sign as r²SCAN+rVV10."}, {"quantity": "energy of the whole removal from the bulk crystal", "definition": "[one Hf atom's share of the bulk crystal] + HNMe₂ → HfF₃(NMe₂) + HF", "eV": {"r²SCAN+rVV10": 3.83, "HSE06-D3(BJ)": 3.42, "rev-vdW-DF2": 3.03, "RPBE": 1.66, "ωB97M-V": 3.87}, "agreement": "The 4 methods with dispersion agree on the sign, and span 0.84 eV, or 22% of r²SCAN+rVV10's value. RPBE, without dispersion, has the same sign as r²SCAN+rVV10."}, {"quantity": "energy to take up the last ligand from another reagent", "definition": "[the starting surface] + Ga(NMe₂)₃ → [the surface with 1 NMe₂ on its Hf atom and 1 F fewer] + GaF(NMe₂)₂", "eV": {"r²SCAN+rVV10": -0.05, "HSE06-D3(BJ)": -0.06, "rev-vdW-DF2": 0.01, "RPBE": 0.26, "ωB97M-V": -0.01}, "agreement": "The 4 methods with dispersion lie on both sides of zero, and span 0.07 eV. RPBE, without dispersion, has the opposite sign to r²SCAN+rVV10."}, {"quantity": "energy of the whole removal from this site by that reagent", "definition": "[the starting surface] + Ga(NMe₂)₃ → [the surface without its Hf atom and 4 F] + HfF₃(NMe₂) + GaF(NMe₂)₂", "eV": {"r²SCAN+rVV10": 4.01, "HSE06-D3(BJ)": 3.58, "rev-vdW-DF2": 3.05, "RPBE": 1.07, "ωB97M-V": 4.08}, "agreement": "The 4 methods with dispersion agree on the sign, and span 1.03 eV, or 26% of r²SCAN+rVV10's value. RPBE, without dispersion, has the same sign as r²SCAN+rVV10."}], "states": {"about": "All of these are r²SCAN+rVV10's, unless a key names another method. An atom's number is its place in the cell, and a bonded neighbour is any atom within about 1.3 times the sum of the covalent radii. A slab's gap and edges are those of the whole thin slab at its k-points, surface states and underside included, so they aren't the material's own. Where a molecule has no bound empty level, its LUMO is a state of its box. The dipole is the whole cell's, and is positive where its positive end is on top. Numbers differ from state to state. Positions are those of the reacting atom, its ligands and their bonded neighbours, or of the atoms around a vacancy, with the vacuum along +z.", "each": [{"state": "the starting surface", "formula": "Hf₃₂F₁₂₈", "bonded_neighbours_Å": {"Hf30": "F148 1.87, F128 2.01, F134 2.02, F117 2.02, F139 2.04, F109 2.11"}, "bonds_that_tie_it_to_the_surface_Å": {"Hf30": [2.01, 2.02, 2.02, 2.04, 2.11]}, "bader_charges_e": {"Hf30": 2.91}, "gap_eV": {"r²SCAN+rVV10": 6.05, "HSE06-D3(BJ)": 7.61}, "band_edges_from_the_vacuum_eV": {"r²SCAN+rVV10": {"highest_filled": -10.83, "lowest_empty": -4.78}, "HSE06-D3(BJ)": {"highest_filled": -11.99, "lowest_empty": -4.38}}, "dipole_e_Å": 0.0, "positions_Å": "Hf30 4.20 6.51 17.83; F109 5.38 6.00 16.17; F117 4.10 4.52 18.15; F128 5.95 7.34 18.35; F134 3.69 8.34 17.14; F139 2.76 6.08 16.46; F148 3.32 6.80 19.46"}, {"state": "the surface with 1 NMe₂ on its Hf atom and 1 F fewer", "formula": "Hf₃₂C₂H₆NF₁₂₇", "other_starts_relaxed_by_dft_lie_higher_by_eV": [0.0, 0.11, 0.45], "bonded_neighbours_Å": {"Hf30": "N160 1.96, F128 2.03, F134 2.05, F117 2.06, F139 2.08, F109 2.15, C161 2.74"}, "bonds_that_tie_it_to_the_surface_Å": {"Hf30": [2.03, 2.05, 2.06, 2.08, 2.15]}, "ligands'_bonds_to_metal_atoms_Å": ["NMe₂: N160–Hf30 1.96"], "rise_from_its_starting_place_Å": 0.05, "bader_charges_e": {"Hf30": 2.75, "N160": -1.25, "sum over the ligands": -0.39}, "gap_eV": {"r²SCAN+rVV10": 2.53, "HSE06-D3(BJ)": 3.58}, "band_edges_from_the_vacuum_eV": {"r²SCAN+rVV10": {"highest_filled": -6.7, "lowest_empty": -4.17}, "HSE06-D3(BJ)": {"highest_filled": -7.35, "lowest_empty": -3.77}}, "dipole_e_Å": 0.51, "positions_Å": "Hf30 4.19 6.53 17.88; F109 5.44 5.98 16.22; F117 4.00 4.50 18.17; F128 6.00 7.35 18.31; F134 3.68 8.34 17.05; F139 2.74 6.05 16.47; N160 3.64 7.05 19.68; C161 2.21 6.75 19.75; C162 4.16 7.72 20.85; H163 1.62 7.67 19.88; H164 1.98 6.04 20.55; H165 1.85 6.27 18.82; H166 3.63 8.66 21.02; H167 5.22 7.93 20.71; H168 4.04 7.09 21.74"}, {"state": "HNMe₂", "formula": "C₂H₇N", "bonded_neighbours_Å": {"H1": "N2 1.01"}, "bader_charges_e": {"H1": 0.34, "N2": -1.03}}, {"state": "HF", "formula": "HF", "bonded_neighbours_Å": {"H1": "F2 0.92"}, "bader_charges_e": {"H1": 0.72, "F2": -0.72}}, {"state": "the surface without its Hf atom and 4 F", "formula": "Hf₃₁F₁₂₄", "other_starts_relaxed_by_dft_lie_higher_by_eV": [0.05, 0.13, 0.31], "bonded_neighbours_Å": {"F136": "Hf30 1.91", "F115": "Hf24 1.88", "Hf21": "F126 1.88, F138 1.89, F108 2.01, F109 2.11, F125 2.13, F112 2.14", "Hf24": "F115 1.88, F140 1.89, F141 2.03, F116 2.07, F121 2.11, F130 2.13", "Hf29": "F143 1.86, F129 2.03, F123 2.05, F128 2.06, F127 2.06, F137 2.08", "Hf22": "F52 2.02, F50 2.03, F112 2.04, F53 2.04, F45 2.08, F118 2.08, F111 2.09", "F126": "Hf21 1.88", "Hf25": "F139 1.88, F131 1.91, F122 2.13, F141 2.14, F117 2.15, F114 2.16, F108 2.20"}, "gap_eV": {"r²SCAN+rVV10": 5.8, "HSE06-D3(BJ)": 7.39}, "dipole_e_Å": -0.1, "positions_Å": "Hf21 -1.84 -3.47 17.81; Hf22 -2.16 -6.42 15.01; Hf24 2.93 2.53 17.92; Hf25 -0.41 0.39 17.89; Hf29 2.57 10.26 16.90; F115 2.97 4.06 19.01; F126 -1.27 -4.56 19.22; F136 2.88 6.15 16.21"}, {"state": "HfF₃(NMe₂)", "formula": "HfC₂H₆NF₃", "bonded_neighbours_Å": {"Hf1": "F4 1.90, F3 1.90, F2 1.90, N5 1.99"}, "bader_charges_e": {"Hf1": 2.66, "F2": -0.72, "F3": -0.72, "F4": -0.71, "N5": -1.29}, "homo_lumo_gap_eV": {"r²SCAN+rVV10": 4.96, "HSE06-D3(BJ)": 5.78}, "positions_Å": "Hf1 7.86 9.25 9.48; F2 7.31 10.75 8.45; F3 6.28 8.40 10.15; F4 9.09 9.70 10.85; N5 8.76 7.96 8.26; C6 10.10 7.42 8.30; C7 7.98 7.47 7.14; H8 10.66 7.66 7.38; H9 10.09 6.33 8.41; H10 10.66 7.83 9.15; H11 8.43 7.74 6.18; H12 6.96 7.89 7.15; H13 7.88 6.38 7.17"}, {"state": "HfF₄", "formula": "HfF₄", "bonded_neighbours_Å": {"Hf1": "F5 1.89, F2 1.89, F4 1.89, F3 1.89"}, "bader_charges_e": {"Hf1": 2.78, "F5": -0.69}}, {"state": "Ga(NMe₂)₃", "formula": "GaC₆H₁₈N₃", "bonded_neighbours_Å": {"Ga1": "N11 1.81, N20 1.81, N2 1.81"}, "bader_charges_e": {"Ga1": 1.65, "N20": -1.27}}, {"state": "GaF(NMe₂)₂", "formula": "GaC₄H₁₂N₂F", "bonded_neighbours_Å": {"Ga1": "F2 1.76, N3 1.79, N12 1.79"}, "bader_charges_e": {"Ga1": 1.75, "F2": -0.75, "N12": -1.28}}]}, "run_times": ["r²SCAN+rVV10 relaxation in our DFT code, with the learned potential PET-MAD choosing the steps, 13 runs (155 to 168 atoms): 59 to 520 s each on 16 vCPUs (AMD EPYC).", "r²SCAN+rVV10 single point in our DFT code, with a search for lower electronic states, 13 runs (155 to 168 atoms): 144 to 469 s each on 16 vCPUs (AMD EPYC).", "search for low forms with the learned potential PET-MAD and D3(BJ), 3 runs (155 to 168 atoms): 1,663 to 5,680 s each on 16 vCPUs (AMD EPYC, Intel Xeon).", "search for low forms with the learned potential PET-MAD and D3(BJ), 3 runs (155 to 160 atoms): 2,916 to 3,122 s each on 32 vCPUs (AMD EPYC).", "rev-vdW-DF2 single point in our DFT code, with a search for lower electronic states, 4 runs (155 to 168 atoms): 68 to 123 s each on 16 vCPUs (AMD EPYC).", "RPBE single point in our DFT code, with a search for lower electronic states, 4 runs (155 to 168 atoms): 55 to 136 s each on 16 vCPUs (AMD EPYC).", "HSE06-D3(BJ) single point in our DFT code, with a search for lower electronic states, 3 runs (155 to 168 atoms): 26 to 32 s each on one H200.", "ωB97M-V single point in our DFT code, with a search for lower electronic states, 3 runs (155 to 168 atoms): 72 to 79 s each on one H200.", "search for a molecule's low forms with the learned potential OrbMol-v2, 6 runs (2 to 28 atoms): 16 to 105 s each on 8 vCPUs (AMD EPYC, Intel Xeon).", "r²SCAN+rVV10 relaxation of a molecule in our DFT code, with the learned potential OrbMol-v2 choosing the steps, 6 runs (2 to 28 atoms): 12 to 84 s each on 16 vCPUs (AMD EPYC).", "r²SCAN+rVV10 single point of a molecule in our DFT code, with a search for lower electronic states, 4 runs (2 to 13 atoms): 32 to 144 s each on 8 vCPUs (AMD EPYC).", "rev-vdW-DF2 single point of a molecule in our DFT code, with a search for lower electronic states, 4 runs (2 to 13 atoms): 18 to 73 s each on 8 vCPUs (AMD EPYC).", "RPBE single point of a molecule in our DFT code, with a search for lower electronic states, 4 runs (2 to 13 atoms): 9 to 48 s each on 8 vCPUs (AMD EPYC).", "HSE06-D3(BJ) single point of a molecule in our DFT code, with a search for lower electronic states, 2 runs (2 to 10 atoms): 19 to 29 s each on 8 vCPUs (AMD EPYC).", "ωB97M-V single point of a molecule in our DFT code, with a search for lower electronic states, 2 runs (2 to 10 atoms): 66 to 83 s each on 8 vCPUs (AMD EPYC).", "HSE06-D3(BJ) single point in our DFT code, with a search for lower electronic states (155 atoms): 26 s on one H100.", "ωB97M-V single point in our DFT code, with a search for lower electronic states (155 atoms): 77 s on one H100.", "HSE06-D3(BJ) single point of a molecule in our DFT code, with a search for lower electronic states, 4 runs (5 to 28 atoms): 11 to 15 s each on one H200.", "ωB97M-V single point of a molecule in our DFT code, with a search for lower electronic states, 3 runs (13 to 28 atoms): 17 to 29 s each on one H200.", "ωB97M-V single point of a molecule in our DFT code, with a search for lower electronic states (5 atoms): 17 s on one H100.", "r²SCAN+rVV10 single point of a molecule in our DFT code, with a search for lower electronic states, 2 runs (20 to 28 atoms): 36 to 44 s each on 16 vCPUs (AMD EPYC).", "rev-vdW-DF2 single point of a molecule in our DFT code, with a search for lower electronic states, 2 runs (20 to 28 atoms): 24 s each on 16 vCPUs (AMD EPYC).", "RPBE single point of a molecule in our DFT code, with a search for lower electronic states, 2 runs (20 to 28 atoms): 15 to 16 s each on 16 vCPUs (AMD EPYC).", "r²SCAN+rVV10 single point of the bulk crystal in our DFT code, with a search for lower electronic states (30 atoms): 32 s on 16 vCPUs (AMD EPYC).", "rev-vdW-DF2 single point of the bulk crystal in our DFT code, with a search for lower electronic states (30 atoms): 13 s on 16 vCPUs (AMD EPYC).", "RPBE single point of the bulk crystal in our DFT code, with a search for lower electronic states (30 atoms): 12 s on 16 vCPUs (AMD EPYC).", "HSE06-D3(BJ) single point of the bulk crystal in our DFT code, with a search for lower electronic states (30 atoms): 26 s on one H200.", "ωB97M-V single point of the bulk crystal in our DFT code, with a search for lower electronic states (30 atoms): 43 s on one H200."]}